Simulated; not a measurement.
{"formula": "Hf2Fe5GeB2", "space_group": "P4/mbm", "property": "magnetocrystalline anisotropy and orbital moments", "method": {"name": "r²SCAN with spin–orbit coupling, in the projected form, by second variation, summed by tetrahedra, without the spins' canting", "program": "dft", "known_error": "On 20 ferromagnetic metals in our tests, given their measured structures and orders, it had the measured easy direction for 16 and the anisotropy constant within a factor of two for 10, but another order can reverse its sign. r²SCAN has no unique form for spins that can tilt. On 60 random magnets with small cells, in the DFT code but with smearing, older PAW data and coarser k-meshes, the spin–orbit part in its multicollinear form, which we trust less, differed from the projected form's by a median of 21%, and had the other sign for 6."}, "notes": ["The anisotropy field is 2K/M, the magnetic hardness is √(K/μ₀M²), and the bound on the energy product is for a coercivity as large as that field.", "The anisotropy is for 0 K, and includes the dipolar energy. We haven't tested the orbital moments against measurements.", "The remaining notes are on the crystal's structure and ground state.", "r²SCAN puts the magnetic metals Cr, Fe and Co too low in energy beside many of their compounds, so one that has been made can seem unstable, most of all where that element is among its competing phases.", "r²SCAN can give a metal moments that are too large, or that the real one lacks, and can choose the wrong order."], "caution": "Some of these results are doubtful; see the notes after them.", "values": {"anisotropy_constant_MJ_per_m3": 0.57, "anisotropy_energy_meV_per_magnetic_atom": 0.083, "easy_axis": "c", "hard_axis": "b", "direction_is_clear_of_the_k_point_error": true, "anisotropy_field_T": 5.7, "magnetic_hardness_parameter": 3.37, "bound_on_the_energy_product_kJ_per_m3": 13, "spin_magnetisation_T": 0.25, "orbital_moments_μB": {"spins along c": {"Hf": -0.005, "Fe1": 0.042, "Fe2": 0.042, "B": -0.001}, "spins along a": {"Hf": -0.006, "Fe1": 0.042, "Fe2": 0.03, "B": -0.002}}}, "structure": {"cell": {"a": 8.689, "c": 3.084}, "sites": [["Hf", "4g", 0.1789, 0.6789, 0], ["Fe", "2c", 0, 0.5, 0.5], ["Fe", "8j", 0.0634, 0.2221, 0.5], ["Ge", "2a", 0, 0, 0], ["B", "4g", 0.381, 0.881, 0]], "relaxed_in": "r²SCAN", "starting_structure": "a calculated one from the Alexandria database"}, "ground_state": {"method": "r²SCAN", "program": "dft", "energy_above_hull_meV_per_atom": 196, "magnetic_order": "ferrimagnetic", "kind_of_order_is_decided_in_this_method": false}, "notes_on_the_results": {"notes": ["In the calculated order, spins are opposed in half of the Fe1–Fe2 pairs at 2.48 Å and in all of the Fe2–Fe2 pairs at 2.64 Å. An element's sites are numbered as they come in the structure. The real crystal's pattern can be another.", "Spin–orbit coupling is added to the collinear state by second variation. In r²SCAN the spin moments within atomic spheres are Hf −0.07; Fe1 1.55; Fe2 1.73 and −1.05; B −0.04 μB.", "The easiest direction is c. Spins along a cost 0.083 meV per magnetic atom more, and along b, the hardest, 0.243. The barrier between the first two is K = 0.57 MJ/m³, to within about 0.04 from the k-points and how they are summed. The order has less symmetry than the crystal, and these directions are for one of its domains.", "In meV per magnetic atom, the energy along a less that along c is made of +0.073 from spin–orbit coupling in second variation with smearing, −0.011 from removing the smearing and +0.020 from the dipolar fields between the atoms (without a sample's shape). Half the change in each element's spin–orbit energy is Hf −0.124, Fe +0.203, Ge −0.009, B +0.000. That splits what two elements cause together equally between them, and would add up to the first part if second order were exact.", "Orbital moments are means over a site's atoms, projected on orthogonalised (Löwdin) atomic orbitals, in second variation, and positive where parallel to the atom's spin.", "The elements' parts nearly cancel, so second variation may be far off a self-consistent result.", "The dipolar part is summed over the spin density of the run without spin–orbit coupling. It leaves out each atom's field on itself, taking an atom to be all the points that lie nearest to it. With touching spheres as the atoms, it would be +0.019 meV per magnetic atom, in place of +0.020.", "In its projected form, r²SCAN sees the spin density only along the direction that is being tested, so a tilt of the spins away from that direction has no exchange field. Symmetry lets the spins cant when they lie along some of these directions. The projected form leaves out the energy of that canting, which can exceed the whole anisotropy, and reverse its sign.", "The finest k-mesh has 1,296 points. The directions' energies are summed on it by tetrahedra, which have no smearing but converge more slowly with the k-mesh. The density, the spin and orbital moments and the elements' shares have a Gaussian smearing of 0.1 eV. The PAW data and the cutoff, of 561 eV, are the defaults of the DFT code.", "The remaining notes are on the crystal's structure and ground state.", "The magnetic order is undecided, since the lowest states are too close to rank with confidence.", "In its magnetic order, a distortion strains the crystal by up to 1.2% and shifts atoms by up to 0.09 Å, which is averaged out in the structure that is given."]}, "run_times": {"this_property": ["r²SCAN single point (20 atoms, 162 k-points, spin-polarised): 62 s on 8 vCPUs (Intel Xeon).", "NumPy and SciPy, dipolar sum over the spin density: 14 s on 8 vCPUs (Intel Xeon).", "r²SCAN single point with force-theorem magnetic anisotropy, continued from the converged state (20 atoms, 162 k-points, 1,296-point k-mesh for the non-self-consistent bands, spin-polarised): 10 min on 8 vCPUs (Intel Xeon).", "Together these used 93 vCPU-minutes."]}}